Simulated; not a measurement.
{"formula": "AgZnInTe3", "space_group": "Cm", "property": "point defect", "of": {"defect": "Ag vacancy"}, "method": {"name": "HSE06 supercell at one k-point, with the atoms held where r²SCAN+rVV10 left them after a search in PBEsol, and corrected for its size", "program": "VASP 6.6.1, with our DFT code for the band gap and the permittivities, and pydefect 0.10.1 for the correction", "known_error": "This sort of defect wasn't checked systematically, but donors' levels deeper than 0.1 eV were 0.3 eV from measured ones on average, and anion vacancies' 0.5 eV."}, "notes": ["Charges from +1 to −1 were calculated, in a supercell of 48 atoms whose images lie 10.9 Å apart. There, at one mean-value k-point, away from Γ, VASP relaxed seven defect structures with PBEsol, and then, with r²SCAN+rVV10, the best at each charge that the defect held. A relaxation stops, often at its first step in the second functional, once it is predicted to gain under 4 meV more in the first or 8 meV in the second, and that gain is counted. One that runs out of steps may have up to 50 meV left. The size correction (after Kumagai and Oba) uses a static permittivity of 11.3 to 12.0 by axis.", "A shallow level's depth isn't the hybrid's own, since the model takes its mass and permittivity from the study in r²SCAN.", "The remaining notes are on the crystal's structure and ground state.", "r²SCAN+rVV10 puts Cu's and Ag's filled d levels too high, so such a compound's gap is typically 0.6 to 1.1 eV too narrow, and can close.", "With spin–orbit coupling a gap in r²SCAN+rVV10 is usually too narrow, so it needn't be nearer the real one than the gap without."], "values": {"host_band_gap_eV": 1.02, "stable_charges": [0, -1], "transition_levels": [{"charges": "0/-1", "above_valence_band_eV": 0.03, "below_conduction_band_eV": 0.99, "kind": "shallow acceptor"}]}, "structure": {"cell": {"a": 14.823, "b": 4.45, "c": 6.367, "beta": 115.52}, "sites": [["Ag", "2a", 0, 0, 0], ["Zn", "2a", 0.3389, 0, 0.3382], ["In", "2a", 0.6688, 0, 0.6552], ["Te", "2a", 0.1746, 0, 0.9364], ["Te", "2a", 0.4945, 0, 0.2489], ["Te", "2a", 0.8377, 0, 0.5656]], "relaxed_in": "r²SCAN+rVV10", "starting_structure": "a calculated one, made by putting other elements into a structure from the Materials Project or the Crystallography Open Database and relaxing it with the learned potential PET-OMat"}, "ground_state": {"method": "r²SCAN+rVV10", "program": "our DFT code", "energy_above_hull_meV_per_atom": 14, "magnetic_order": "none"}, "notes_on_the_results": {"notes": ["VASP then ran HSE06 on two of the defect's structures and on the perfect cell, with the atoms held. Those are the states that were stable in r²SCAN or might become so, and the hybrid hasn't tested any other charge. The valence-band top is the perfect cell's highest level, moved by r²SCAN's step from its k-point to the true top, and the gap of 1.0 eV is HSE06's by our DFT code. These values leave out spin–orbit coupling, which narrows the ground state's gap by 0.12 eV.", "As the Fermi level rises through the gap, the defect's charge goes from 0 to −1. (0/−1) is shallow: no deeper state of its hole was found, and a hydrogen-like model with a calculated band mass of 0.29 free-electron masses binds it by roughly 0.029 eV. No positive state was found to be stable in the gap.", "Counting from the valence-band top, the study from r²SCAN+rVV10's energies, in the same gap, has (0/−1) shallow, about 0.029 eV from the valence-band top by a hydrogen-like model.", "At a charge of −1, its 4 nearest Te (at first 2.75 to 2.79 Å away) move about 0.2 Å inwards."]}, "run_times": {"this_property": ["Our DFT code, r²SCAN single point, 2 runs (6 atoms): 9 s (48 k-points) and 20 s (192 k-points) on 4 vCPUs (AMD EPYC).", "Our DFT code, r²SCAN single point with band energies (6 atoms, 135 k-points, bands at 164 k-points): 15 s on 16 vCPUs (AMD EPYC).", "Our DFT code, r²SCAN single point with band energies, 2 runs (6 atoms, 135 k-points): 21 s (bands at 16 k-points) and 30 s (bands at 4 k-points) on 4 vCPUs (AMD EPYC).", "Our DFT code, HSE06 single point with band energies (6 atoms, 72 k-points, bands at 1 k-point): 72 s on 16 vCPUs (AMD EPYC).", "Our DFT code, HSE06 single point (6 atoms, 72 k-points): 63 s on 16 vCPUs (AMD EPYC).", "Our DFT code, r²SCAN DFPT Γ-point phonons, permittivity and Born charges with their ground state (6 atoms, 192 k-points, further k-points of its own for the field's response): 1.7 min on 16 vCPUs (AMD EPYC).", "pydefect, finite-size charge corrections, 14 runs: 2 to 3 s each on 4 vCPUs (AMD EPYC), summing to 36 s.", "Its runs, timed or not, include those on the perfect crystal, and the semilocal search for the defect's structures."]}}